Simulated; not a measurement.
{"formula": "Hf5Ga", "space_group": "Cmmm", "property": "relaxed structure and formation energy", "method": {"name": "r²SCAN", "program": "dft", "known_error": "On alloys and other crystals with few anions or none in our tests, it missed measured formation enthalpies by 0.05 eV per atom and volumes by 1.5% on average. Its competing phases and elements may have used any of our builds. Put on one zero, their energies agreed within 0.13 meV per atom in nine of ten, but about one magnetic run in fifty ended in another state."}, "notes": ["A learned potential took the relaxation's first steps, and DFT finished it. No distortion of lower symmetry was looked for, except any that an order of spins or orbitals brings, so the crystal may be unstable against one.", "The values with spin–orbit coupling rest on a further run, with no atom moved. All the others leave it out.", "The hull is built from a list of measured and predicted phases of these elements, in the same method. Most of those were relaxed by a learned potential and then loosely by DFT, which in a few left the potential's cell as it was.", "In our tests the cohesive energies of 22 transition metals missed by 0.4 eV per atom on average, and a compound carries its elements' errors in proportion.", "The states at the Fermi level are averaged over about 0.1 eV.", "A label such as Hf1 counts that element's sites, in the structure's order.", "The formation energy is relative to hcp Hf and α-Ga.", "Our list of phases has no other structure of this formula, so none was compared."], "values": {"formation_energy_eV_per_atom": -0.137, "energy_above_hull_meV_per_atom": 96, "cohesive_energy_eV_per_atom": 5.91, "band_gap_eV": 0.0, "states_at_fermi_level_per_eV_per_atom": 0.98, "unenhanced_sommerfeld_coefficient_mJ_per_K2_per_mol_of_atoms": 2.32, "density_g_per_cm3": 12.84, "volume_Å3_per_atom": 20.74, "magnetic_order": "none", "formation_energy_with_spin_orbit_eV_per_atom": -0.135, "band_gap_with_spin_orbit_eV": 0.0, "states_at_fermi_level_with_spin_orbit_per_eV_per_atom": 1.0, "dimensions_of_bonding": 3, "is_polar": false, "nearest_neighbours_Å": {"Hf–Ga": 3.06, "Hf–Hf": 3.06}, "neighbours": {"Hf1": "4 Ga at 3.06 Å and 8 Hf at 3.07 Å [cuboctahedron]", "Hf2": "2 Ga at 3.06 Å and 10 Hf at 3.06 to 3.17 Å [cuboctahedron]", "Hf3": "10 Hf (4 at 3.06, 2 at 3.07 and 4 at 3.14 Å) and 2 Ga at 3.08 Å [cuboctahedron]", "Ga": "12 Hf (8 at 3.06 and 4 at 3.08 Å) [cuboctahedron]"}, "lowest_mixture_of_other_formulas": [{"formula": "Hf2Ga", "space_group": "I4/mcm", "share_of_atoms": 0.5, "formation_energy_eV_per_atom": -0.466, "structure_is_from": "the Materials Project"}, {"formula": "Hf", "share_of_atoms": 0.5}], "energy_above_that_mixture_meV_per_atom": 96}, "structure": {"cell": {"a": 4.349, "b": 13.277, "c": 4.311}, "sites": [["Hf", "2a", 0, 0, 0], ["Hf", "4i", 0, 0.3367, 0], ["Hf", "4j", 0, 0.1645, 0.5], ["Ga", "2c", 0.5, 0, 0.5]], "relaxed_in": "r²SCAN", "before_relaxation": {"source": "a calculated one from the Alexandria database", "space_group": "Cmmm", "cell": {"a": 4.366, "b": 13.262, "c": 4.343}, "sites": [["Hf", "2a", 0, 0, 0], ["Hf", "4i", 0, 0.3362, 0], ["Hf", "4j", 0, 0.164, 0.5], ["Ga", "2c", 0.5, 0, 0.5]]}}, "notes_on_the_results": {"notes": ["No lower state came from starting with parallel or opposed spins."]}, "run_times": {"relaxation_and_ground_state": ["The learned potential PET-MAD, first guess at the structure, which DFT may not use (6 atoms): 19 s on 4 vCPUs (AMD EPYC).", "r²SCAN single point, 16 runs: from 13 s (6 atoms, 280 k-points, light settings) to 52 s (12 atoms, 140 k-points, spin-polarised, light settings) on 4 vCPUs (Intel Xeon), summing to 8.1 min.", "r²SCAN relaxation (6 atoms, 288 k-points, 7 steps): 37 s on 4 vCPUs (Intel Xeon).", "r²SCAN single point with band energies (6 atoms, 324 k-points, bands at 301 k-points): 14 s on 16 vCPUs (Intel Xeon).", "r²SCAN single point with density of states (6 atoms, 192 k-points, 1,536-point k-mesh for the density of states): 33 s on 4 vCPUs (Intel Xeon).", "r²SCAN+SOC single point with density of states (6 atoms, 192 k-points, 1,536-point k-mesh for the density of states): 43 s on 16 vCPUs (Intel Xeon).", "Together these used 54 vCPU-minutes."]}}